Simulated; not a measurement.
{"formula": "Sr4RhNbO8", "space_group": "Cmmm", "property": "large polarons", "method": {"name": "r²SCAN, by Fröhlich's model and Feynman's solution of it, from the band masses, the Born charges and the vibrations at Γ", "program": "dft", "known_error": "In our tests on six simple semiconductors and halides, the electrons' coupling lay within 20% of the value that follows from measurements in five (listed by Devreese, arXiv:cond-mat/0004497) and was half of it in CuCl (whose measured phonon we took from memory), and holes, edges of d or f bands and compounds of Pb, Bi or Po weren't tested."}, "notes": ["Masses are in electron masses, at the polar phonons' energy from each band edge, and α is the Fröhlich coupling. The model leaves out short-range forces, which can trap a carrier whatever its α.", "Here k is in the reciprocal vectors of the cell that is given.", "The remaining notes are on the crystal's structure and ground state.", "In our tests on compounds of Rh, Ir, Pd, Pt or Au with oxygen or a halogen, the gap in r²SCAN was typically 30 to 50% narrower than HSE06's, which may itself be too wide."], "structure": {"cell": {"a": 5.567, "b": 12.711, "c": 5.559}, "sites": [["Sr", "4i", 0, 0.3524, 0], ["Sr", "4j", 0, 0.1453, 0.5], ["Rh", "2a", 0, 0, 0], ["Nb", "2c", 0.5, 0, 0.5], ["O", "4i", 0, 0.1641, 0], ["O", "4j", 0, 0.3395, 0.5], ["O", "8o", 0.2527, 0, 0.2535]], "relaxed_in": "r²SCAN", "starting_structure": "a guess, made by putting other elements into another crystal's structure, and relaxing or resizing it with learned potentials"}, "values": {"electron_frohlich_coupling": 1.89, "electron_polaron_binding_meV": 114, "electron_polaron_mass_m_e": null, "hole_frohlich_coupling": 3.97, "hole_polaron_binding_meV": 247, "hole_polaron_mass_m_e": null, "mean_longitudinal_polar_phonon_meV": 57}, "ground_state": {"method": "r²SCAN", "program": "dft", "energy_above_hull_meV_per_atom": 0, "magnetic_order": "none"}, "notes_on_the_results": {"notes": ["ε∞ is 4.97 and ε₀ is 19.1, and 1/ε∞ − 1/ε₀, as a mean over directions, is 0.148. The longitudinal polar modes that screen most lie between 23 and 96 meV. One mean stands for them only roughly.", "Electrons, at the zone-boundary point k = (0, 1, 0): the conductivity mass is 0.42, and α uses ⟨√m⟩² = 0.65. Summed over the polar modes, α is 1.89, and with a mean phonon of 59 meV the length √(ħ/2mω) is 10.0 Å. The polaron is bound by 114 meV, and its mass is 0.74. With the band's anisotropy, the coupling adds to the polaron's mass, to first order, as α = 2.77 would in a round band. By direction and band, the masses run from about 0.27 to 390 or more, so one mass stands for them only roughly. The conductivity mass and the polaron's mass are unsure, since they depend on how the band is interpolated and averaged between the calculated directions. The band is no ellipsoid, and by a rough estimate its warping could change the polaron's mass by a tenth to a fifth. So the polaron's mass counts as no value. At 0.49 Å⁻¹ from this edge the band is still within 0.01 eV of it, so these carriers' values are rough.", "Holes, at the zone-boundary point k = (0.5, 0.5, 0.5): the conductivity mass is 1.9, and α uses ⟨√m⟩² = 2.9. Summed over the polar modes, α is 3.97, and with a mean phonon of 59 meV the length √(ħ/2mω) is 4.8 Å. The polaron is bound by 247 meV, and its mass is 9.6. With the band's anisotropy, the coupling adds to the polaron's mass, to first order, as α = 5.74 would in a round band. By direction and band, the masses run from about 1.3 to 130 or more, so one mass stands for them only roughly. The polaron's mass counts as no value, since at so strong a coupling it rises steeply with any error in α, and the carrier may trap itself. Another valley at the zone-boundary point k = (0, 1, 0), 0.10 eV further from the gap, is left out.", "Each band within 0.12 eV of an edge is calculated out to 0.4 Å⁻¹ from it, and interpolated smoothly between the calculated directions. The conductivity mass is from the carriers' mean squared speed in those bands, by Boltzmann's weights. Their kT is set to two fifths of the phonons' energy, so that a parabolic band's current would be carried at that energy.", "For the coupling and the range of masses, a band is taken as a parabola in each direction, which understates α and the polaron's mass where it flattens further out. Where it doesn't reach the phonons' energy, the parabola is fitted where it comes nearest to that, and is rough. In the coupling, a split-off band counts by its Boltzmann factor at 300 K, or is left out if it's over 0.04 eV away and flat in some direction. A polaron's mass is the conductivity mass times the factor that Feynman's whole solution gives for the ellipsoid that best fits its band."]}, "run_times": {"this_property": ["r²SCAN DFPT Γ-point phonons, permittivity and Born charges with their ground state (14 atoms, 96 k-points, further k-points of its own for the field's response): 1.9 min on 16 vCPUs (Intel Xeon).", "r²SCAN single point with band energies, 4 runs (14 atoms, 48 k-points): from 7 s (bands at 11 k-points) to 17 s (bands at 56 k-points) on 4 vCPUs, summing to 42 s.", "r²SCAN single point with band energies (14 atoms, 48 k-points, bands at 91 k-points): 18 s on 16 vCPUs (Intel Xeon).", "r²SCAN single point with band energies (14 atoms, 48 k-points, bands at 338 k-points): 92 s on 4 vCPUs (Intel Xeon).", "Together these used 44 vCPU-minutes."]}}